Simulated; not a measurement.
{"formula": "SrYPt10", "space_group": "Pmmm", "property": "optical response and colour of a metal", "method": {"name": "r²SCAN", "program": "dft", "known_error": "In our tests on 21 metals, its reflectance near 633 nm missed the measured one by 4 percentage points in the median, but by 19 to 28 in copper, TiN and AuAl₂, and in an earlier test by 38 in VN."}, "notes": ["The spectrum is that of independent particles, without local fields or spin–orbit coupling. The free electrons' damping isn't calculated, but taken as 0.1 eV. The transitions between bands are smeared by 0.1 eV, and their lifetimes, which would smooth peaks and dips, are left out.", "A reflectance is a flat surface's at normal incidence, and the colour is that of its mirror reflection in daylight. They and ε are means over polarisations. The film is free-standing and has that mean ε, and the sunlight is AM1.5G. The sphere is far smaller than the wavelength, and a value for a range is a mean over photon energy.", "The lowest plasmon is taken as the first energy at which ε₁ rises through zero with an ε₂ under 2, or under 5 if that zero is sharp. The strongest peak of energy loss can lie far higher. Over 8 eV ε₁ often grazes zero, so the plasmon can be many eV wide, and another zero could have counted. Its energy hasn't been tested against measurement."], "structure": {"cell": {"a": 4.401, "b": 5.375, "c": 9.315}, "sites": [["Sr", "1a", 0, 0, 0], ["Y", "1g", 0, 0.5, 0.5], ["Pt", "1d", 0.5, 0, 0.5], ["Pt", "1f", 0.5, 0.5, 0], ["Pt", "2q", 0, 0, 0.3386], ["Pt", "2r", 0, 0.5, 0.174], ["Pt", "4v", 0.5, 0.2522, 0.2545]], "relaxed_in": "r²SCAN", "starting_structure": "a calculated one from the Alexandria database"}, "values": {"unscreened_plasma_energy_of_free_electrons_eV": 5.03, "least_unscreened_plasma_energy_over_polarisations_eV": 4.4, "polarisation_of_plasmon_and_onset": "along a", "lowest_plasmon_eV": 21.34, "interband_onset_eV": null, "reflectance_percent": {"450 nm": 59, "550 nm": 65, "633 nm": 66, "650 nm": 66}, "permittivity_at_633_nm": {"ε1": -11, "ε2": 22}, "interband_ε2": {"0.5 eV": 92, "0.75 eV": 51, "1 eV": 54, "1.25 eV": 37, "1.5 eV": 29, "2 eV": 21, "3 eV": 12, "5 eV": 6.2}, "plasmonic_quality_−ε1/ε2_at_633_nm": 0.5, "colour_CIELAB": {"L*": 84, "a*": 0, "b*": 5, "C*": 5}, "sunlight_absorbed_by_an_opaque_piece_percent": 32, "daylight_through_a_10_nm_film_percent": 22, "width_of_hyperbolic_range_eV": 0.0, "absorption_of_a_small_sphere_in_water_um2_per_um3": {"400 to 700 nm": 15, "700 to 1350 nm": 4.0}, "mean_interband_ε2_from_800_to_2500_nm": 49}, "ground_state": {"method": "r²SCAN", "program": "dft", "energy_above_hull_meV_per_atom": 0, "magnetic_order": "none"}, "notes_on_the_results": {"notes": ["The free electrons' plasma energy is 5.03 eV (6.0 along a, 4.5 along b and 4.4 along c). The plasmon is given for light polarised along a, where the crystal conducts best. That polarisation's ε₁ first rises through zero at 6.44 eV, but with an ε₂ of 3.0 that is too damped to count as a plasmon. With such a loss a zero counts only if its width is under a fifth of its energy, and this one's width is 3.64 eV. The lowest zero that is sharp, or has little loss, is the plasmon at 21.34 eV.", "For light polarised along a, the ε₂ of the transitions between bands is already over 1 at 0.3 eV, the lowest energy that is looked at, so no onset is given. A clear window, in which it stays under 1 just above the plasmon, is looked for only where the plasmon lies under 5 eV.", "At 633 nm, by axis, ε is −23 + 20i along a, −5.2 + 23i along b and −4.8 + 23i along c. Depending on the polarisation, it reflects 78% along a, 60% along b and 60% along c, a contrast of 18 points.", "The absorption of a small sphere of it in water has no strong, clear peak between 0.5 and 5 eV, but rises to 86 μm² per μm³ by 5 eV. The sphere's plasmon needs ε₁ near −3.5 and a small ε₂.", "From 6.44 eV to 6.90 eV, ε₁ is negative for one polarisation and positive for another, and that is the widest of several such stretches. But to count as hyperbolic it has to be larger in size than ε₂ in both, and no such range is 0.05 eV wide. Within that stretch it comes nearest at 6.74 eV, where ε is 0.38 + 3.1i along a, 0.12 + 3.7i along b and −0.43 + 3.7i along c."]}, "run_times": {"this_property": ["r²SCAN single point with independent-particle optics (12 atoms, 280 k-points, 140-point k-mesh for the optics, 227 bands, k·p interpolation between the k-points): 3.9 min on 4 vCPUs (AMD EPYC)."]}}